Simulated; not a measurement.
{"formula": "Ag2CuTaTe4", "space_group": "P-42m", "property": "relaxed structure and formation energy", "method": {"name": "r²SCAN+rVV10", "program": "dft", "known_error": "On compounds with a large volume per atom in our tests, it missed measured formation enthalpies by 0.06 eV per atom and volumes by 1.7% on average. Its competing phases and elements may have used any of our builds. Put on one zero, their energies agreed within 0.13 meV per atom in nine of ten, but about one magnetic run in fifty ended in another state."}, "notes": ["A learned potential took the relaxation's first steps, and DFT finished it. No distortion of lower symmetry was looked for, except any that an order of spins or orbitals brings, so the crystal may be unstable against one.", "The values with spin–orbit coupling rest on a further run, with no atom moved. All the others leave it out.", "The hull is built from a list of measured and predicted phases of these elements, in the same method. Most of those were relaxed by a learned potential and then loosely by DFT, which in a few left the potential's cell as it was.", "In our tests the cohesive energies of 22 transition metals missed by 0.4 eV per atom on average, and a compound carries its elements' errors in proportion.", "Our list of phases has no other structure of this formula, so none was compared.", "r²SCAN+rVV10 puts Cu's and Ag's filled d levels too high, so such a compound's gap is typically 0.6 to 1.1 eV too narrow, and can close."], "structure": {"cell": {"a": 6.309, "c": 5.967}, "sites": [["Ag", "2e", 0.5, 0, 0], ["Cu", "1b", 0.5, 0.5, 0.5], ["Ta", "1d", 0.5, 0.5, 0], ["Te", "4n", 0.2587, 0.2587, 0.2683]], "relaxed_in": "r²SCAN+rVV10", "before_relaxation": {"source": "a calculated one, made by putting other elements into a structure from the Materials Project or the Crystallography Open Database and relaxing it with the learned potential PET-OMat", "space_group": "P-42m", "cell": {"a": 6.424, "c": 6.104}, "sites": [["Ag", "2e", 0.5, 0, 0], ["Cu", "1b", 0.5, 0.5, 0.5], ["Ta", "1d", 0.5, 0.5, 0], ["Te", "4n", 0.2626, 0.2626, 0.2635]]}}, "values": {"formation_energy_eV_per_atom": -0.246, "energy_above_hull_meV_per_atom": 0, "cohesive_energy_eV_per_atom": 3.85, "band_gap_eV": 1.29, "gap_is_direct": false, "least_direct_gap_eV": 1.77, "density_g_per_cm3": 6.79, "volume_Å3_per_atom": 29.69, "magnetic_order": "none", "formation_energy_with_spin_orbit_eV_per_atom": -0.242, "band_gap_with_spin_orbit_eV": 1.21, "least_direct_gap_with_spin_orbit_eV": 1.74, "dimensions_of_bonding": 3, "is_polar": false, "nearest_neighbours_Å": {"Cu–Te": 2.56, "Ta–Te": 2.68, "Ag–Te": 2.75}, "neighbours": {"Ag": "4 Te at 2.75 Å and 2 Ta at 3.15 Å [AgTe₄ tetrahedron]", "Cu": "4 Te at 2.56 Å and 2 Ta at 2.98 Å [CuTe₄ tetrahedron, angles 107 to 115°]", "Ta": "4 Te at 2.68 Å, 2 Cu at 2.98 Å and 4 Ag at 3.15 Å [TaTe₄ tetrahedron]", "Te": "1 Cu at 2.56 Å, 1 Ta at 2.68 Å and 2 Ag at 2.75 Å"}, "lowest_mixture_of_other_formulas": [{"formula": "AgCu2TaTe4", "space_group": "P-42m", "share_of_atoms": 0.5, "formation_energy_eV_per_atom": -0.273, "structure_is_from": "our own calculations"}, {"formula": "Ag2Te", "space_group": "P2_1/c", "share_of_atoms": 0.281, "formation_energy_eV_per_atom": -0.081, "structure_is_from": "the Materials Project"}, {"formula": "TaTe2", "space_group": "C2/m", "share_of_atoms": 0.141, "formation_energy_eV_per_atom": -0.428, "structure_is_from": "the Materials Project"}, {"formula": "TaTe4", "space_group": "P4/ncc", "share_of_atoms": 0.078, "formation_energy_eV_per_atom": -0.297, "structure_is_from": "the Materials Project"}], "energy_above_that_mixture_meV_per_atom": -4}, "notes_on_the_results": {"notes": ["Through its 4 Te, Ag shares edges with 2 Ta, and corners with 4 Ag (Ag–Te–Ag 109°) and 4 Cu. Through its 4 Te, Cu shares edges with 2 Ta, and corners with 8 Ag. Through its 4 Te, Ta shares edges with 4 Ag and 2 Cu.", "The formation energy is relative to fcc Ag, fcc Cu, bcc Ta and trigonal Te.", "No moments survive from a start with parallel spins.", "The band gap is indirect, from A to X. The least direct gap lies at a point near k = (0.5, 0.5, 0.17). Here k is in the reciprocal axes of the conventional cell."]}, "run_times": {"relaxation_and_ground_state": ["r²SCAN+rVV10 single point, 3 runs (8 atoms): from 9 s (36 k-points) to 38 s (36 k-points, spin-polarised) on 4 vCPUs, summing to 59 s.", "r²SCAN+rVV10 relaxation (8 atoms, 36 k-points, 5 steps): 14 s on 4 vCPUs (Intel Xeon 6975P-C).", "r²SCAN+rVV10 single point with band energies, 3 runs (8 atoms, 36 k-points): from 9 s (bands at 20 k-points) to 24 s (bands at 56 k-points) on 4 vCPUs, summing to 47 s.", "r²SCAN+rVV10+SOC single point with band energies (8 atoms, 36 k-points, bands at 13 k-points): 26 s on 4 vCPUs (AMD EPYC 9R45).", "Together these used 9.7 vCPU-minutes."]}}